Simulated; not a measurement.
{"formula": "InGaSe3", "space_group": "Cmc2_1", "property": "Bader charges", "method": {"name": "r²SCAN+rVV10, with Bader's analysis of the density", "program": "our DFT code", "known_error": "In our tests on over 100 crystals, our DFT code's and VASP's mean charges of an element differed by 0.01 e in the median, and by about 0.3 e at most, in perchlorates, where our DFT code's match a calculation with all the electrons."}, "notes": ["Sites are numbered by element in the order of the structure's list, and are given only where an element's atoms differ by 0.05 e or more.", "A Bader charge is not an oxidation state: in a salt it's usually smaller, and in an alloy it also counts how the atoms share the space.", "Our own script averages the atoms' charges, and gives any maximum of the density on a bond between two like atoms of a non-metal or metalloid to those atoms.", "The remaining notes are on the crystal's structure and ground state.", "The gap in r²SCAN+rVV10 is typically 20 to 30% too narrow, by our tests."], "structure": {"cell": {"a": 3.929, "b": 20.22, "c": 6.448}, "sites": [["In", "4a", 0, 0.1655, 0], ["Ga", "4a", 0, 0.383, 0.0586], ["Se", "4a", 0, 0.0632, 0.7089], ["Se", "4a", 0, 0.2778, 0.2459], ["Se", "4a", 0, 0.3994, 0.6951]], "relaxed_in": "r²SCAN+rVV10", "starting_structure": "a calculated one from the Alexandria database"}, "values": {"mean_charges_e": {"In": 1.25, "Ga": 1.07, "Se": -0.77}, "charges_of_unlike_sites_e": {"Se1": -0.73, "Se2": -0.84, "Se3": -0.75}, "mean_basin_volumes_Å3": {"In": 16.7, "Ga": 14.8, "Se": 32.2}}, "ground_state": {"method": "r²SCAN+rVV10", "program": "our DFT code", "energy_above_hull_meV_per_atom": 0, "magnetic_order": "none"}, "run_times": {"this_property": ["Our DFT code, r²SCAN+rVV10 single point with Bader charges (10 atoms, 144 k-points): 32 s on 4 vCPUs (AMD EPYC)."]}}